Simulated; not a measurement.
{"formula": "LaFe3(BO3)4", "space_group": "R32", "property": "band gap and magnetic moments under pressure", "method": {"name": "r²SCAN+U (U = 2.5 eV on Fe), from cells of slightly less and more volume with the shape and atoms relaxed, at 0 K", "program": "dft", "known_error": "In our tests of r²SCAN on nine mostly stiff crystals without moments, the gap's dE/d ln V was on average 1.0 eV from the measured one and its dE/dP 7 meV per GPa, though a soft crystal's error per GPa can be many times that, and those tests say nothing of a magnet's slopes."}, "notes": ["The remaining notes are on the crystal's structure and ground state.", "In our tests on oxides, the gap in r²SCAN with a U missed measured ones by 0.5 eV on average, and was about as often too wide as too narrow.", "r²SCAN+U can choose the wrong magnetic order, or give one to a crystal that really has none."], "structure": {"cell": {"a": 9.643, "c": 7.686}, "sites": [["La", "3a", 0, 0, 0], ["Fe", "9d", 0.5507, 0, 0], ["B", "3b", 0, 0, 0.5], ["B", "9e", 0.4458, 0, 0.5], ["O", "9e", 0.5891, 0, 0.5], ["O", "9e", 0.8565, 0, 0.5], ["O", "18f", 0.026, 0.2163, 0.1879]], "relaxed_in": "r²SCAN+U (U = 2.5 eV on Fe)", "starting_structure": "a measured one from the Crystallography Open Database"}, "values": {"gap_slope_with_pressure_meV_per_GPa": 18.0, "gap_slope_with_log_volume_eV": -2.97, "least_direct_gap_slope_with_log_volume_eV": -3.09, "log_moment_slope_with_log_volume": 0.04, "hydrostatic_bulk_modulus_GPa": 165}, "ground_state": {"method": "r²SCAN+U", "program": "dft", "energy_above_hull_meV_per_atom": 15, "band_gap_eV": 2.61, "magnetic_order": "antiferromagnetic"}, "notes_on_the_results": {"notes": ["With 2% less and more volume (steps of 0.02 in ln V), and the shape and atoms relaxed, in the same magnetic order, the pressure changes by +3.43 and −3.16 GPa, which is a bulk modulus of 165 GPa. Each 1% of volume changes a by 0.19% and c by 0.62%.", "The r²SCAN+U gap changes by +57 meV when squeezed and by −62 meV when stretched, so dE/d ln V is −2.97 eV and dE/dP is 18.0 meV per GPa.", "The least direct gap changes by +60 meV when squeezed and by −64 meV when stretched, so its dE/d ln V is −3.09 eV and its dE/dP is 18.8 meV per GPa.", "The integral of the spin density's size, which is 0.71 μB per atom, changes by −0.09% when squeezed and by +0.08% when stretched, so d ln m/d ln V is 0.04."]}, "run_times": {"this_property": ["r²SCAN+U relaxation in a fixed cell, 5 runs (40 atoms, 108 k-points, spin-polarised): from 32 s (2 steps) to 53 s (5 steps) on 16 vCPUs (AMD EPYC), summing to 3.4 min.", "r²SCAN+U single point with band energies, 3 runs (40 atoms, 108 k-points, bands at 25 k-points, spin-polarised): 35 to 57 s each on 16 vCPUs, summing to 2.3 min.", "Together these used 91 vCPU-minutes."]}}